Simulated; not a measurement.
{"formula": "Zn2Sn", "space_group": "Imm2", "property": "plasma frequency and Fermi velocity", "method": {"name": "r²SCAN", "program": "The DFT code and BoltzTraP2 26.3.1", "known_error": "In our tests on 28 metals, its plasma frequencies missed the measured ones by 13% in the median and were mostly too high, most of all in the magnets Fe and FeSn, at 1.7 and 2.6 times the measured."}, "notes": ["BoltzTraP2 interpolated the bands from 2692 irreducible k-points. The sums over the Fermi surface are at 300 K, without spin–orbit coupling. The plasma frequency is Drude's, unscreened. All electrons are taken to have one mean free path λ, which isn't calculated. Correlations that make electrons heavier are left out.", "The remaining notes are on the crystal's structure and ground state.", "r²SCAN puts grey tin, the reference for Sn, about 0.1 eV per atom too far below white tin, the metal (against the real difference in Mehl et al., arXiv:2010.07168). So a metal's formation energy can be about 0.1 eV too high for each Sn atom, as our fit to measured intermetallics also finds, with a wide scatter. That changes its energy above the hull only where elemental Sn is a competing phase."], "values": {"plasma_frequency_eV": 6.59, "rms_fermi_velocity_1e5_m_per_s": 11.1, "resistivity_times_mean_free_path_1e-16_ohm_m2": 13.3, "lowest_plasma_frequency_eV": 6.1, "highest_plasma_frequency_eV": 7.18, "resistivity_times_mean_free_path_along_best_axis_1e-16_ohm_m2": 11.7, "resistivity_times_mean_free_path_along_worst_axis_1e-16_ohm_m2": 14.6}, "structure": {"cell": {"a": 4.251, "b": 11.808, "c": 4.657}, "sites": [["Zn", "2a", 0, 0, 0], ["Zn", "2b", 0, 0.5, 0.1745], ["Zn", "4d", 0, 0.1137, 0.5037], ["Sn", "4d", 0, 0.3366, 0.6371]], "relaxed_in": "r²SCAN", "starting_structure": "a calculated one from the Alexandria database"}, "ground_state": {"method": "r²SCAN", "program": "dft", "energy_above_hull_meV_per_atom": 94, "magnetic_order": "none"}, "notes_on_the_results": {"notes": ["The plasma frequency is 7.18 eV along a, 6.44 along c and 6.10 along b, with a root mean square of 6.59. On their own k-mesh, these sums have 0.26 states per eV and atom at the Fermi level.", "The resistivity times λ is 11.7 × 10⁻¹⁶ Ω m² along a, 13.9 along c and 14.6 along b, with a harmonic mean of 13.3.", "The remaining notes are on the crystal's structure and ground state.", "The crystal's relaxation began in space group P1 with 6 atoms in the primitive cell, and ended within 0.03 Å of the higher symmetry of space group Imm2."]}, "run_times": {"this_property": ["r²SCAN single point with band energies, 6 runs (6 atoms, 420 k-points): from 7 s (bands at 338 k-points) to 24 s (bands at 912 k-points) on 16 vCPUs (AMD EPYC), summing to 94 s.", "BoltzTraP2, band interpolation and Boltzmann transport, 3 runs (6 atoms): from 11 s (4 bands, 338 irreducible k-points) to 34 s (5 bands, 2,692 irreducible k-points) on 4 vCPUs (Intel Xeon), summing to 56 s.", "Together these used 29 vCPU-minutes."]}}